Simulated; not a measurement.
{"formula": "MnPaGe2O8", "space_group": "I-4m2", "property": "magnetic ground state among collinear orders", "method": {"name": "r²SCAN+U (U = 1.7 eV on Mn)", "program": "dft", "known_error": "On oxides and halides with a U in our tests, it told rightly whether a magnet has a net moment or is an antiferromagnet in 158 of 184, missed measured ordered moments by 0.3 μB on average, and gave an order to 10 of 11 that really have none."}, "notes": ["The moments are spins alone, and a site's is that within a sphere whose radius is about 0.4 of its atom's shortest bond.", "A label such as O2 counts that element's sites, in the structure's order.", "The values with spin–orbit coupling rest on a further run, with no atom moved and the spins started along c. All the others leave it out.", "The polarisation is averaged over about 0.1 eV.", "Few compounds of Pa have been made, so a missing competing phase is likelier than usual."], "caution": "Some of these results are doubtful; see the notes after them.", "values": {"magnetic_order": "ferromagnetic", "kind_of_order_is_decided_in_this_method": false, "net_moment_μB_per_formula_unit": 4.0, "magnetisation_T": 0.32, "site_moments_μB": {"Mn": 3.69, "O2": -0.05}, "spin_polarisation_at_fermi_level_percent": 59, "whole_band_gap_of_the_insulating_spin_eV": 3.48, "with_spin_orbit": {"sizes_of_spin_moments_μB": {"Mn": 3.7}, "net_spin_moment_μB_per_formula_unit": 4.02}, "without_it_on_the_same_k_points": {"sizes_of_spin_moments_μB": {"Mn": 3.69}, "net_spin_moment_μB_per_formula_unit": 4.01}, "list_of_orders": [{"order": "parallel spins", "energy_meV_per_magnetic_atom": 0}, {"order": "spins opposed in all of the Mn–Mn pairs at 5.75 Å, none at 6.54 Å and none at 6.70 Å", "energy_meV_per_magnetic_atom": 4.5}, {"order": "spins opposed in 3/4 of the Mn–Mn pairs at 5.75 Å, half at 6.54 Å and 1/4 at 6.70 Å", "energy_meV_per_magnetic_atom": 8.7}, {"order": "spins opposed in half of the Mn–Mn pairs at 5.75 Å, all at 6.54 Å and half at 6.70 Å", "energy_meV_per_magnetic_atom": 12.2}]}, "structure": {"cell": {"a": 6.697, "c": 6.538}, "sites": [["Mn", "2a", 0, 0, 0], ["Pa", "2c", 0, 0.5, 0.25], ["Ge", "2b", 0, 0, 0.5], ["Ge", "2d", 0, 0.5, 0.75], ["O", "8i", 0.1895, 0, 0.6791], ["O", "8i", 0.3043, 0, 0.0658]], "relaxed_in": "r²SCAN+U (U = 1.7 eV on Mn)", "starting_structure": "a calculated one from the Alexandria database"}, "ground_state": {"method": "r²SCAN+U", "program": "dft", "energy_above_hull_meV_per_atom": 160}, "notes_on_the_results": {"notes": ["By their coarse meshes of k-points, the list's energies can be several meV off.", "This is the lowest state found from six collinear starts. The list's distances and energies, per Mn, are from rougher runs with fewer k-points, on the structure relaxed from parallel spins. With the full k-points, and relaxed only where that promised a gain, the best other state lies 4.0 meV per Mn higher. The list leaves out further states, from +22 up.", "The Mn ions lie on a symmetry axis and, by a rough count from the net moment, may have their d level partly filled, and no run started from a Jahn–Teller distortion that alternates from ion to ion. So r²SCAN+U could have missed a gap that needs such a distortion, or an order of the orbitals or charges.", "The electrons with a U may settle in several states, and this is the lowest that a search found in this cell.", "It is a half-metal, with its gap in the minority spin. The polarisation's average reaches an edge of that gap, so the polarisation isn't a half-metal's 100% in the other spin, and the crystal may only be near one.", "The crystal comes out as a metal with its U, which suits insulators: a U favours moments, and an order of charges or orbitals that would open a gap can be missed.", "Spin–orbit coupling takes the ground state's density of states at the Fermi level from 0.05 to 0.00 per eV per atom."]}}